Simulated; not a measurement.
{"formula": "InCrMo2O8", "space_group": "P-3m1", "property": "relaxed structure and formation energy", "method": {"name": "r²SCAN+U (U = 1 eV on Cr and 2.7 eV on Mo)", "program": "dft", "known_error": "On oxides and halides with a U in our tests, it missed measured formation enthalpies by 0.03 eV per atom and volumes by 1% on average. Its competing phases and elements may have used any of our builds. Put on one zero, their energies agreed within 0.13 meV per atom in nine of ten, but about one magnetic run in fifty ended in another state."}, "notes": ["The hull is built from a list of measured and predicted phases of these elements, in the same method. Most of those were relaxed by a learned potential and then loosely by DFT, which in a few left the potential's cell as it was.", "The energies of the metals with a U, and of O₂, F₂ and Cl₂, each have a shift that is fitted to measured formation enthalpies.", "A label such as O1 counts that element's sites, in the structure's order.", "The formation energy is relative to tetragonal In, Cr's fitted energy, Mo's fitted energy and O₂'s fitted energy.", "Our list of phases has no other structure of this formula, so none was compared.", "Its gap is called direct or indirect in the zone of the magnetic cell, which is twice as large as the crystal's primitive cell and folds its bands.", "In our tests on oxides, the gap in r²SCAN with a U missed measured ones by 0.5 eV on average, and was about as often too wide as too narrow.", "r²SCAN+U can choose the wrong magnetic order, or give one to a crystal that really has none."], "structure": {"cell": {"a": 5.669, "c": 7.193}, "sites": [["In", "1a", 0, 0, 0], ["Cr", "1b", 0, 0, 0.5], ["Mo", "2d", "1/3", "2/3", 0.2629], ["O", "2d", "1/3", "2/3", 0.0234], ["O", "6i", 0.1608, 0.8392, 0.3389]], "relaxed_in": "r²SCAN+U (U = 1 eV on Cr and 2.7 eV on Mo)", "before_relaxation": {"source": "a calculated one from the Open Quantum Materials Database", "space_group": "P-3m1", "cell": {"a": 5.684, "c": 7.05}, "sites": [["In", "1a", 0, 0, 0], ["Cr", "1b", 0, 0, 0.5], ["Mo", "2d", "1/3", "2/3", 0.2546], ["O", "2d", "1/3", "2/3", 0.0069], ["O", "6i", 0.1597, 0.8403, 0.332]]}}, "values": {"formation_energy_eV_per_atom": -1.897, "energy_above_hull_meV_per_atom": 168, "band_gap_eV": 2.67, "gap_is_direct": false, "least_direct_gap_eV": 2.75, "density_g_per_cm3": 4.04, "volume_Å3_per_atom": 16.69, "magnetic_order": "antiferromagnetic", "kind_of_order_is_decided_in_this_method": true, "net_moment_μB_per_formula_unit": 0.0, "dimensions_of_bonding": 3, "is_polar": false, "nearest_neighbours_Å": {"Mo–O": 1.72, "Cr–O": 1.96, "In–O": 2.9}, "neighbours": {"In": "12 O (6 at 2.90 and 6 at 3.28 Å)", "Cr": "6 O at 1.96 Å [CrO₆ octahedron]", "Mo": "4 O (1 at 1.72 and 3 at 1.78 Å) [MoO₄ tetrahedron]", "O1": "1 Mo at 1.72 Å and 3 In at 3.28 Å", "O2": "1 Mo at 1.78 Å, 1 Cr at 1.96 Å (Mo–O–Cr 162°) and 1 In at 2.90 Å"}, "shortest_distances_of_other_pairs_Å": {"In–Cr": 3.6, "Cr–Mo": 3.69, "In–Mo": 3.78}, "lowest_mixture_of_other_formulas": [{"formula": "CrMoO4", "space_group": "Cmmm", "share_of_atoms": 0.5, "formation_energy_eV_per_atom": -2.16, "structure_is_from": "the Materials Project"}, {"formula": "In2Mo3O12", "space_group": "P2_1/c", "share_of_atoms": 0.236, "formation_energy_eV_per_atom": -1.947, "structure_is_from": "the Materials Project"}, {"formula": "In2O3", "space_group": "Ia-3", "share_of_atoms": 0.139, "formation_energy_eV_per_atom": -1.94, "structure_is_from": "the Materials Project"}, {"formula": "MoO2", "space_group": "P4_2/mnm", "share_of_atoms": 0.125, "formation_energy_eV_per_atom": -2.052, "structure_is_from": "the Materials Project"}], "energy_above_that_mixture_meV_per_atom": 168}, "notes_on_the_results": {"notes": ["DFT reaches this structure both by itself and after a learned potential has taken the relaxation's first steps. No distortion of lower symmetry was looked for, except any that an order of spins or orbitals brings, so the crystal may be unstable against one.", "Through its 12 O, In shares faces with 2 Cr, and edges with 6 In and 6 Mo. Through its 6 O, Cr shares faces with 2 In, and corners with 6 Mo. Through its 4 O, Mo shares edges with 3 In, and corners with 3 Cr.", "Occupations of the d shells' natural orbitals, out of 1 for each spin, with U = 1 eV on Cr and 2.7 eV on Mo: Cr, majority 0.97, 0.96 × 2, 0.28 × 2 and minority 0.23 × 2, 0.09 × 3; Mo, 0.41 × 2, 0.40, 0.39, 0.38 in both spins."]}, "run_times": {"relaxation_and_ground_state": ["The learned potential PET-OMat, first guess at the structure, which DFT may not use (12 atoms): 12 s on 4 vCPUs (AMD EPYC).", "r²SCAN+U single point, 8 runs: from 6 s (12 atoms, 36 k-points, light settings) to 27 s (24 atoms, 24 k-points, spin-polarised, light settings) on 4 vCPUs (AMD EPYC), summing to 1.8 min.", "r²SCAN+U relaxation, 2 runs (12 atoms, spin-polarised): 14 s (36 k-points, 6 steps) and 21 s (48 k-points, 7 steps) on 4 vCPUs (Intel Xeon).", "r²SCAN+U relaxation, 3 runs (spin-polarised): from 7 s (12 atoms, 243 k-points, 2 steps) to 39 s (24 atoms, 144 k-points, 4 steps) on 16 vCPUs (AMD EPYC), summing to 54 s.", "r²SCAN+U single point with band energies, 3 runs (24 atoms, 144 k-points, spin-polarised): from 27 s (bands at 20 k-points) to 32 s (bands at 38 k-points) on 16 vCPUs (AMD EPYC), summing to 90 s.", "Together these used 49 vCPU-minutes."]}}